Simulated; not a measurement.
{"formula": "Sr5Al2Sn5", "space_group": "C2/m", "property": "relaxed structure and formation energy", "method": {"name": "r²SCAN", "program": "dft", "known_error": "On alloys and other crystals with few anions or none in our tests, it missed measured formation enthalpies by 0.05 eV per atom and volumes by 1.5% on average. Its competing phases and elements may have used any of our builds. Put on one zero, their energies agreed within 0.13 meV per atom in nine of ten, but about one magnetic run in fifty ended in another state."}, "notes": ["A learned potential took the relaxation's first steps, and DFT finished it. No distortion of lower symmetry was looked for, except any that an order of spins or orbitals brings, so the crystal may be unstable against one.", "The values with spin–orbit coupling rest on a further run, with no atom moved. All the others leave it out.", "The hull is built from a list of measured and predicted phases of these elements, in the same method. Most of those were relaxed by a learned potential and then loosely by DFT, which in a few left the potential's cell as it was.", "The states at the Fermi level are averaged over about 0.1 eV.", "A label such as Sr1 counts that element's sites, in the structure's order.", "The formation energy is relative to fcc Sr (ferromagnetic in r²SCAN, unlike the real metal; the moments lower that metal by about 8 meV per Sr atom), fcc Al and grey Sn.", "Our list of phases has no other structure of this formula, so none was compared.", "r²SCAN puts grey tin, the reference for Sn, about 0.1 eV per atom too far below white tin, the metal (against the real difference in Mehl et al., arXiv:2010.07168). So a metal's formation energy can be about 0.1 eV too high for each Sn atom, as our fit to measured intermetallics also finds, with a wide scatter. That changes its energy above the hull only where elemental Sn is a competing phase."], "values": {"formation_energy_eV_per_atom": -0.57, "energy_above_hull_meV_per_atom": 92, "cohesive_energy_eV_per_atom": 3.28, "band_gap_eV": 0.0, "states_at_fermi_level_per_eV_per_atom": 0.41, "unenhanced_sommerfeld_coefficient_mJ_per_K2_per_mol_of_atoms": 0.97, "density_g_per_cm3": 4.65, "volume_Å3_per_atom": 32.31, "magnetic_order": "none", "formation_energy_with_spin_orbit_eV_per_atom": -0.572, "band_gap_with_spin_orbit_eV": 0.0, "states_at_fermi_level_with_spin_orbit_per_eV_per_atom": 0.41, "dimensions_of_bonding": 3, "is_polar": false, "nearest_neighbours_Å": {"Al–Sn": 2.67, "Sn–Sn": 3.29, "Sr–Sn": 3.42, "Sr–Al": 3.44}, "neighbours": {"Sr1": "4 Al at 3.45 Å and 6 Sn (2 at 3.46 and 4 at 3.68 Å)", "Sr2": "3 Al (2 at 3.44 and 1 at 3.51 Å), 7 Sn at 3.45 to 3.50 Å and 1 Sr at 3.97 Å", "Sr3": "7 Sn (4 at 3.42, 1 at 3.60 and 2 at 4.02 Å), 1 Al at 3.58 Å and 4 Sr (1 at 3.97, 2 at 4.27 and 1 at 4.33 Å)", "Al": "3 Sn (1 at 2.67 and 2 at 2.76 Å) and 6 Sr at 3.44 to 3.58 Å", "Sn1": "2 Sn at 3.29 Å and 8 Sr (4 at 3.45 and 4 at 4.02 Å) [2 more Sn at 3.75 Å]", "Sn2": "2 Al at 2.76 Å (115° apart), 1 Sn at 3.29 Å and 6 Sr at 3.42 to 3.50 Å", "Sn3": "1 Al at 2.67 Å and 7 Sr at 3.42 to 3.68 Å"}, "lowest_mixture_of_other_formulas": [{"formula": "SrSn", "space_group": "Cmcm", "share_of_atoms": 0.833, "formation_energy_eV_per_atom": -0.795, "structure_is_from": "the Materials Project"}, {"formula": "Al", "share_of_atoms": 0.167}], "energy_above_that_mixture_meV_per_atom": 92}, "structure": {"cell": {"a": 16.97, "b": 4.657, "c": 12.885, "beta": 130.39}, "sites": [["Sr", "2a", 0, 0, 0], ["Sr", "4i", 0.1075, 0, 0.4265], ["Sr", "4i", 0.1996, 0, 0.8279], ["Al", "4i", 0.3613, 0, 0.7407], ["Sn", "2d", 0, 0.5, 0.5], ["Sn", "4i", 0.2473, 0, 0.3134], ["Sn", "4i", 0.4457, 0, 0.1681]], "relaxed_in": "r²SCAN", "before_relaxation": {"source": "a calculated one from the Alexandria database", "space_group": "C2/m", "cell": {"a": 17.119, "b": 4.613, "c": 13.08, "beta": 130.81}, "sites": [["Sr", "2a", 0, 0, 0], ["Sr", "4i", 0.1091, 0, 0.4248], ["Sr", "4i", 0.2014, 0, 0.8287], ["Al", "4i", 0.3621, 0, 0.7444], ["Sn", "2d", 0, 0.5, 0.5], ["Sn", "4i", 0.2488, 0, 0.3147], ["Sn", "4i", 0.4435, 0, 0.1632]]}}, "notes_on_the_results": {"notes": ["No moments survive from a start with parallel spins."]}, "run_times": {"relaxation_and_ground_state": ["The learned potential PET-MAD, first guess at the structure, which DFT may not use (12 atoms): 10 s on 4 vCPUs (AMD EPYC).", "r²SCAN single point, 2 runs (12 atoms): 24 s (108 k-points, light settings) and 40 s (30 k-points, spin-polarised) on 4 vCPUs (Intel Xeon).", "r²SCAN single point, 2 runs (12 atoms): 13 s (240 k-points) and 14 s (108 k-points, spin-polarised, light settings) on 16 vCPUs (Intel Xeon).", "r²SCAN relaxation (12 atoms, 120 k-points, 6 steps): 17 s on 16 vCPUs (Intel Xeon).", "r²SCAN single point with band energies (12 atoms, 120 k-points, bands at 168 k-points): 15 s on 16 vCPUs (Intel Xeon).", "r²SCAN single point with density of states (12 atoms, 60 k-points, 480-point k-mesh for the density of states): 15 s on 16 vCPUs (Intel Xeon).", "r²SCAN+SOC single point with density of states (12 atoms, 60 k-points, 480-point k-mesh for the density of states): 61 s on 16 vCPUs (Intel Xeon).", "Together these used 41 vCPU-minutes."]}}